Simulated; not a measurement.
{"formula": "MoFe2Ni", "space_group": "I-4m2", "property": "orbital make-up of the electronic states", "method": {"name": "r²SCAN, with Löwdin's projections of the states", "program": "our DFT code", "known_error": "In our tests on 61 crystals, our DFT code and VASP agreed within 0.05 eV on a centre and 1 point on a share nine times in ten, but another choice of orbitals often changes a share by 10 to 60% of itself, and typically moves a centre by 0.1 eV, or by 0.3 for an early metal's d and 0.7 for a metal's p."}, "notes": ["Our DFT code projects the states on free atoms' orbitals, made orthogonal by Löwdin's method, and our own script averages over energy, so counts and shares are approximate.", "A shell's centre is the mean energy of the middle 80% of its filled states, over all its element's atoms, and its marks are the means around their 10% and 90% points. Its count includes its share of the bonds, so a formally empty shell has one too.", "Energies are from the Fermi level, and states are counted down to −12 eV, or −17 for Mo 4d. A shell may have gaps between its marks, so its centre is a mean and needn't be a level. Weight in a distant band can pull a mark far out, and the centre too.", "Densities of states are of both spins, and are converged to about 5%, except beside narrow peaks and in dips. Those at the Fermi level are averaged over about 0.1 eV, so beside a steep edge they take in its tail.", "The rest of the states lies in shells that aren't named, such as most elements' outer s, or in no orbital, as between the atoms. Most metals' empty p shells aren't projected on, so their neighbours' counts and shares take in part of that weight.", "The remaining notes are on the crystal's structure and ground state.", "r²SCAN puts the magnetic metals Cr, Fe and Co too low in energy beside many of their compounds, so one that has been made can seem unstable, most of all where that element is among its competing phases.", "r²SCAN can give a metal moments that are too large, or that the real one lacks, and can choose the wrong order."], "structure": {"cell": {"a": 3.611, "c": 7.47}, "sites": [["Mo", "2a", 0, 0, 0], ["Fe", "2b", 0, 0, 0.5], ["Fe", "2c", 0, 0.5, 0.25], ["Ni", "2d", 0, 0.5, 0.75]], "relaxed_in": "r²SCAN", "starting_structure": "a calculated one from the Alexandria database"}, "values": {"filled_shells": {"Mo 4d": {"electrons_per_atom": 5.4, "centre_eV": -3.26, "lower_mark_eV": -5.3, "upper_mark_eV": -0.9}, "Fe 3d": {"electrons_per_atom": 6.7, "centre_eV": -2.77, "lower_mark_eV": -4.7, "upper_mark_eV": -0.8}, "Ni 3d": {"electrons_per_atom": 8.8, "centre_eV": -2.43, "lower_mark_eV": -4.2, "upper_mark_eV": -1.1}}, "states_at_the_fermi_level_per_eV_per_atom": 0.59, "mean_states_per_eV_per_atom_in_ranges_from_the_fermi_level": {"−1.5 to 0 eV": 1.07, "−0.3 to 0 eV": 0.62, "0 to 0.3 eV": 0.73, "0 to 1.5 eV": 1.04}, "shares_at_the_fermi_level_percent": {"Fe 3d": 43, "Mo 4d": 33, "Ni 3d": 13, "the rest": 10}, "states_at_the_fermi_level_per_eV_per_atom_of_its_element": {"Mo 4d": 0.78, "Fe 3d": 0.51, "Ni 3d": 0.32}}, "ground_state": {"method": "r²SCAN", "program": "our DFT code", "energy_above_hull_meV_per_atom": 204, "magnetic_order": "ferrimagnetic"}, "notes_on_the_results": {"notes": ["Within 1.5 eV of the Fermi level the density of states, per eV and atom and averaged over about 0.1 eV, is highest (1.75) at −1.35 eV. Within 1.5 eV of the Fermi level it is lowest (0.59) at −0.05 eV."]}, "run_times": {"this_property": ["Our DFT code, r²SCAN single point with density of states (4 atoms, 11×11×11 k-mesh, 20×20×20 k-mesh for the density of states, spin-polarised): 57 s on 16 vCPUs (Intel Xeon)."]}}